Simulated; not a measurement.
{"formula": "RbMoO3(IO3)", "space_group": "Pna2_1", "property": "point defect", "of": {"defect": "S on O's site", "site": ["O", "4a", 0.2193, 0.39, 0.684]}, "method": {"name": "HSE06 supercell at one k-point, with the atoms held where r²SCAN left them after a search in PBEsol, and corrected for its size", "program": "VASP 6.6.1, with our DFT code for the band gap and the permittivities, and pydefect 0.10.1 for the correction"}, "notes": ["No charge more positive than +4 was calculated, though it may reach one, so a level may be missing. An electron that might trap itself beside it wasn't sought. Only the nearest neighbours are listed, so longer bonds may be left out.", "In such a compound of Mo, HSE06's gap may be too wide as well as too narrow, and the levels' depths err with it.", "The remaining notes are on the crystal's structure and ground state.", "The gap in r²SCAN is typically 20 to 30% too narrow, by our tests."], "caution": "Some of these results are doubtful; see the notes after them.", "structure": {"cell": {"a": 7.744, "b": 10.315, "c": 7.38}, "sites": [["Rb", "4a", 0.0198, 0.1193, 0], ["Mo", "4a", 0.0073, 0.4697, 0.2326], ["I", "4a", 0.2219, 0.7407, 0.0678], ["O", "4a", 0.0611, 0.5183, 0.9744], ["O", "4a", 0.0717, 0.1556, 0.5623], ["O", "4a", 0.1319, 0.6516, 0.6687], ["O", "4a", 0.1359, 0.6596, 0.2705], ["O", "4a", 0.2016, 0.3916, 0.2653], ["O", "4a", 0.2193, 0.39, 0.684]], "relaxed_in": "r²SCAN", "starting_structure": "a measured one from the Crystallography Open Database"}, "values": {"host_band_gap_eV": 3.76, "stable_charges": [4, 0], "further_charges_may_be_stable": true, "transition_levels": [{"charges": "+4/0", "above_valence_band_eV": 1.96, "below_conduction_band_eV": 1.79}]}, "ground_state": {"method": "r²SCAN", "program": "our DFT code", "energy_above_hull_meV_per_atom": 0, "magnetic_order": "none"}, "notes_on_the_results": {"notes": ["Charges from +4 to −2 were calculated, in a supercell of 72 atoms whose images lie 10.7 Å apart. There, at one mean-value k-point, away from Γ, VASP relaxed 25 defect structures with PBEsol, and then, with r²SCAN, the best at each charge that the defect held. A relaxation stops, often at its first step in the second functional, once it is predicted to gain under 4 meV more in the first or 8 meV in the second, and that gain is counted. One that runs out of steps may have up to 50 meV left. The size correction (after Kumagai and Oba) uses a static permittivity of 9 to 22 by axis. Of three sites it is on the one that is lowest at a charge of 0, by 0.12 and 1.03 eV in PBEsol. Its other charges were started only there, and on another site its levels may differ. Of the six sites that O has, only three were calculated.", "VASP then ran HSE06 on five of the defect's structures and on the perfect cell, with the atoms held. Those are the states that were stable in r²SCAN or might become so, and the hybrid hasn't tested any other charge. The valence-band top is the perfect cell's highest level, moved by r²SCAN's step from its k-point to the true top, and the gap of 3.8 eV is HSE06's by our DFT code. These values leave out spin–orbit coupling, which hardly changes the ground state's gap.", "As the Fermi level rises through the gap, the defect's charge goes from +4 to 0. (+4/0) lies 1.96 eV above the valence-band top and 1.79 eV below the conduction-band bottom. It takes more than one electron at once (negative U), and there the charge +3 lies 0.38 eV higher, +2 lies 0.58 eV higher and +1 lies 0.98 eV higher. No negative state was found to be stable in the gap.", "Counting from the valence-band top, the study from r²SCAN's energies, in the same gap, has (+4/0) at 1.86 eV.", "At a charge of 0, it has 1 I at 2.30 Å, 1 Mo at 2.67 Å, 1 O at 2.75 Å and 1 Rb at 3.27 Å, where O had 1 I at 1.82 Å, 1 Mo at 2.30 Å, 1 O at 2.80 Å and 1 Rb at 3.30 Å, and lies 0.5 Å off the site. At a charge of +4, it has 2 O at 1.59 to 1.64 Å, where O had 1 I at 1.82 Å and 1 Mo at 2.30 Å (of which 1 Mo is now 4.00 Å away and 1 I is now 3.04 Å away), and lies 1.7 Å off the site, and one I atom has moved 1.3 Å away from the defect's site.", "At a charge of +3, HSE06 leaves a force of 1.3 eV/Å, net of any in the perfect cell, on an atom of a localised state that misses being stable by 0.38 eV, so that state might gain up to some tenths of an eV by relaxing."], "on_the_method": {"known_error": "This sort of defect wasn't checked systematically, but donors' levels deeper than 0.1 eV were 0.3 eV from measured ones on average, and anion vacancies' 0.5 eV."}}, "run_times": {"this_property": ["Our DFT code, r²SCAN single point (36 atoms, 3×3×3 k-mesh): 49 s on 4 vCPUs (Intel Xeon).", "Our DFT code, HSE06 single point with band energies (36 atoms, 3×3×3 k-mesh, bands at 2 k-points): 3.5 min on 32 vCPUs (Intel Xeon).", "Our DFT code, r²SCAN single point with band energies (36 atoms, 32 k-points, bands at 4 k-points): 21 s on 16 vCPUs (Intel Xeon).", "Our DFT code, r²SCAN DFPT Γ-point phonons, permittivity and Born charges with their ground state (36 atoms, 36 k-points, further k-points of its own for the field's response): 7.3 min on 16 vCPUs (Intel Xeon).", "pydefect, finite-size charge corrections, 29 runs: 2 to 3 s each on 4 vCPUs, summing to 61 s.", "Its runs, timed or not, include those on the perfect crystal, and the semilocal search for the defect's structures."]}}